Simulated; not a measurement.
{"formula": "SrAuBi", "space_group": "P6_3/mmc", "property": "optical response and colour of a metal", "method": {"name": "r²SCAN+rVV10", "program": "dft", "known_error": "In our tests on 21 metals, its reflectance near 633 nm missed the measured one by 4 percentage points in the median, but by 19 to 28 in copper, TiN and AuAl₂, and in an earlier test by 38 in VN."}, "notes": ["The spectrum is that of independent particles, without local fields or spin–orbit coupling. The free electrons' damping isn't calculated, but taken as 0.1 eV. The transitions between bands are smeared by 0.1 eV, and their lifetimes, which would smooth peaks and dips, are left out.", "A reflectance is a flat surface's at normal incidence, and the colour is that of its mirror reflection in daylight. They and ε are means over polarisations. The film is free-standing and has that mean ε, and the sunlight is AM1.5G. The sphere is far smaller than the wavelength, and a value for a range is a mean over photon energy.", "r²SCAN+rVV10 puts the filled d bands of Au too high, so any transitions from them begin too low, in a true metal by some tenths of an eV."], "caution": "Some of these results are doubtful; see the notes after them.", "values": {"unscreened_plasma_energy_of_free_electrons_eV": null, "polarisation_of_plasmon_and_onset": "none, as they are those of the mean ε", "lowest_plasmon_eV": null, "interband_onset_eV": null, "reflectance_percent": {"450 nm": 56, "550 nm": 55, "633 nm": 55, "650 nm": 55}, "permittivity_at_633_nm": {"ε1": 15, "ε2": 29}, "interband_ε2": {"0.5 eV": 7.6, "0.75 eV": 9.6, "1 eV": 10, "1.25 eV": 8.8, "1.5 eV": 8.1, "2 eV": 28, "3 eV": 11, "5 eV": 6.0}, "colour_CIELAB": {"L*": 79, "a*": 1, "b*": 0, "C*": 1}, "sunlight_absorbed_by_an_opaque_piece_percent": 52, "daylight_through_a_10_nm_film_percent": 17, "width_of_hyperbolic_range_eV": 0.0, "absorption_of_a_small_sphere_in_water_um2_per_um3": {"400 to 700 nm": 14, "700 to 1350 nm": 2.1}, "mean_interband_ε2_from_800_to_2500_nm": 9.1}, "structure": {"cell": {"a": 4.83, "c": 8.7}, "sites": [["Sr", "2a", 0, 0, 0], ["Au", "2c", "1/3", "2/3", 0.25], ["Bi", "2d", "1/3", "2/3", 0.75]], "relaxed_in": "r²SCAN+rVV10", "starting_structure": "a calculated one from the Open Quantum Materials Database"}, "ground_state": {"method": "r²SCAN+rVV10", "program": "dft", "energy_above_hull_meV_per_atom": 0, "magnetic_order": "none"}, "notes_on_the_results": {"notes": ["In this method it is a semimetal, whose few free carriers depend on how the Fermi level is smeared. Their plasma energy comes out about 1.5 eV (1.8 across c and 0.6 along c), which is too rough to count as a value, and the plasmon gets none either.", "Up to 8 eV, the mean ε₂ of the transitions between bands has local peaks of 28 at 2.0 eV and 6.8 at 5.2 eV. It is already over 1 at 0.3 eV, the lowest energy that is looked at, so no onset is given.", "At 633 nm, depending on the polarisation, it reflects 54% across c and 58% along c, a contrast of 3 points by the unrounded values.", "The absorption of a small sphere of it in water has no strong, clear peak between 0.5 and 5 eV, but rises to 63 μm² per μm³ by 5 eV. The sphere's plasmon needs ε₁ near −3.5 and a small ε₂.", "From 3.36 eV to 6.81 eV, ε₁ is negative for one polarisation and positive for another, and that is the widest of several such stretches. But to count as hyperbolic it has to be larger in size than ε₂ in both, and no such range is 0.05 eV wide. Within that stretch it comes nearest at 4.44 eV, where ε is −3.4 + 6.9i across c and 3.5 + 4.2i along c.", "The remaining notes are on the crystal's structure and ground state.", "Learned potentials relaxed some other structures of this formula and put them higher, and DFT didn't calculate them, so one may still be lower."]}, "run_times": {"this_property": ["r²SCAN+rVV10 single point with independent-particle optics (6 atoms, 405 k-points, 58 empty bands): 11 min on 4 vCPUs (AMD EPYC)."]}}